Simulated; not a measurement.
{"formula": "K2HfTeO6", "space_group": "Fm-3m", "property": "Bader charges", "method": {"name": "r²SCAN, with Bader's analysis of the density", "program": "our DFT code", "known_error": "In our tests on over 100 crystals, our DFT code's and VASP's mean charges of an element differed by 0.01 e in the median, and by about 0.3 e at most, in perchlorates, where our DFT code's match a calculation with all the electrons."}, "notes": ["A Bader charge is not an oxidation state: in a salt it's usually smaller, and in an alloy it also counts how the atoms share the space.", "Our own script averages the atoms' charges, and gives any maximum of the density on a bond between two like atoms of a non-metal or metalloid to those atoms.", "The values leave out spin–orbit coupling.", "The remaining notes are on the crystal's structure and ground state.", "The gap in r²SCAN is typically 20 to 30% too narrow, by our tests."], "values": {"mean_charges_e": {"K": 0.83, "Hf": 2.75, "Te": 3.52, "O": -1.32}, "mean_basin_volumes_Å3": {"K": 15.6, "Hf": 9.9, "Te": 8.2, "O": 13.2}}, "structure": {"cell": {"a": 8.008}, "sites": [["K", "8c", 0.25, 0.25, 0.25], ["Hf", "4a", 0, 0, 0], ["Te", "4b", 0.5, 0.5, 0.5], ["O", "24e", 0.2595, 0, 0]], "relaxed_in": "r²SCAN", "starting_structure": "a calculated one from the Open Quantum Materials Database"}, "ground_state": {"method": "r²SCAN", "program": "our DFT code", "energy_above_hull_meV_per_atom": 0, "magnetic_order": "none"}, "run_times": {"this_property": ["Our DFT code, r²SCAN single point with Bader charges (10 atoms, 7×7×7 k-mesh): 7 s on 4 vCPUs (AMD EPYC)."]}}